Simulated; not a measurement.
{"formula": "Zr2WO4(PO4)2", "space_group": "Pbcn", "property": "point defect", "of": {"defect": "Zr on W's site"}, "method": {"name": "DD-RSH-CAM supercell at one k-point, with the atoms held where r²SCAN left them after a search in PBEsol, and corrected for its size", "program": "VASP 6.6.1, with our DFT code for the band gap and the permittivities, and pydefect 0.10.1 for the correction"}, "notes": ["Charges from +2 to −2 were calculated, in a supercell of 68 atoms whose images lie 9.2 Å apart. There, at one mean-value k-point, away from Γ, VASP relaxed 20 defect structures with PBEsol, and then, with r²SCAN, the best at each charge that the defect held. A relaxation stops, often at its first step in the second functional, once it is predicted to gain under 4 meV more in the first or 8 meV in the second, and that gain is counted. One that runs out of steps may have up to 50 meV left. The size correction (after Kumagai and Oba) uses a static permittivity of 8.0 to 9.4 by axis.", "VASP then ran DD-RSH-CAM on five of the defect's structures and on the perfect cell, with the atoms held. Those are the states that were stable in r²SCAN or might become so, with any other spin that lay lowest in PBEsol but that neither of the two could hold, and the hybrid hasn't tested any other charge. The valence-band top is the perfect cell's highest level, moved by r²SCAN's step from its k-point to the true top, and the gap of 7.6 eV is DD-RSH-CAM's by our DFT code. These values leave out spin–orbit coupling, which narrows the ground state's gap by 0.02 eV. DD-RSH-CAM's share of exact exchange falls from 100% at short range to 33% at long range, which is the inverse of the crystal's electronic permittivity, and is half way between at 0.4 Å. Where a band edge is made of d levels whose shell isn't full, DD-RSH-CAM's gap can be far too wide: by 1 to 3 eV in the monoxides from MnO to NiO (Liu et al., 2020, J. Phys.: Condens. Matter 32, 015502). In our tests it is 0.7 eV too wide in TiO₂, whose shell is empty, and in LiCoO₂, whose cobalt has no moment, it is 6.5 eV where HSE06 gives 4.2.", "Where Zr has a partly filled d or f shell, its levels are less sure, since its structures and spins come from semilocal functionals, and a hybrid too can misplace such a shell.", "Only the nearest neighbours are listed, so longer bonds may be left out.", "The remaining notes are on the crystal's structure and ground state.", "In a wide-gap oxide of Ti, V, Nb, Ta, Mo or W, the gap in r²SCAN is typically 0 to 15% below the measured edge of absorption, by our tests."], "caution": "Some of these results are doubtful; see the notes after them.", "values": {"host_band_gap_eV": 7.57, "stable_charges": null, "transition_levels": [{"charges": "+1/-1", "above_valence_band_eV": null, "below_conduction_band_eV": null}, {"charges": "-1/-2", "above_valence_band_eV": 3.56, "below_conduction_band_eV": 4.01}]}, "structure": {"cell": {"a": 12.385, "b": 9.23, "c": 9.407}, "sites": [["Zr", "8d", 0.1307, 0.226, 0.0479], ["W", "4c", 0, 0.5384, 0.25], ["P", "8d", 0.1433, 0.1169, 0.3947], ["O", "8d", 0.0279, 0.1698, 0.4168], ["O", "8d", 0.0701, 0.3503, 0.8727], ["O", "8d", 0.0939, 0.4263, 0.1602], ["O", "8d", 0.1517, 0.0449, 0.9289], ["O", "8d", 0.1764, 0.1412, 0.239], ["O", "8d", 0.2192, 0.2008, 0.4935]], "relaxed_in": "r²SCAN", "starting_structure": "a calculated one from the Materials Project"}, "ground_state": {"method": "r²SCAN", "program": "our DFT code", "energy_above_hull_meV_per_atom": 5, "magnetic_order": "none"}, "notes_on_the_results": {"notes": ["The study in r²SCAN has these doubts. The closed shell at a charge of 0 came out unstable beside a stable open one, from whose structure it wasn't started. So a lower form or spin of it may have been missed, and its energy and levels aren't settled. By this method a hole also traps itself in the perfect crystal, by 0.88 eV, so no more than the rest of its depth binds it to the defect. The hybrid ran only on its structures, so a level beside a charge of 0 isn't settled here either.", "As the Fermi level rises through the gap, the defect's charge seems to go from +1 to −1, then −2. (+1/−1) isn't settled, and came out 3.29 eV above the valence-band top and 4.29 eV below the conduction-band bottom. It takes more than one electron at once (negative U), and there the charge 0 lies 0.62 eV higher. (−1/−2) lies 3.56 eV above the valence-band top and 4.01 eV below the conduction-band bottom.", "Counting from the valence-band top, the study from r²SCAN's energies, in HSE06's gap of 5.3 eV, has (+1/−1) unsettled at 1.58 eV; (−1/−2) at 2.09 eV. That puts (−1/−2) 3.18 eV below HSE06's conduction-band bottom. That study's energy at a charge of −1 isn't plain r²SCAN's, whose self-interaction tends to spread a carrier. The trapped hole's energy is taken from its orbital, as calculated in the same structure without that carrier. Not all of that study's levels are settled.", "At a charge of −2, it has 4 O at 1.95 Å, where W had 4 O at 1.77 Å. At a charge of −1, with one unpaired electron and 83% of the atoms' spin on one O, it has 4 O at 1.91 to 2.06 Å, where W had 4 O at 1.77 Å. At a charge of +1, with one unpaired electron and 69% of the atoms' spin on one O, it has 5 O at 1.90 to 2.25 Å, where W had 4 O at 1.77 Å, and lies 1.3 Å off the site, and one O atom has moved 1.5 Å off its site, and two O have formed a bond of 1.35 Å.", "At a charge of +1, DD-RSH-CAM leaves a force of 1.6 eV/Å, net of any in the perfect cell, on an atom, so that state might gain up to some tenths of an eV by relaxing. With self-interaction taken out, the study in r²SCAN traps a hole 2.09 eV from the valence-band top, at a charge of −1. Methods can differ by half an eV or more on such a carrier, even on one structure."], "on_the_method": {"known_error": "This sort of defect wasn't checked systematically, but donors' levels deeper than 0.1 eV were 0.4 eV from measured ones on average, and anion vacancies' 0.2 eV."}}, "run_times": {"this_property": ["Our DFT code, r²SCAN DFPT permittivity and Born charges with their ground state (68 atoms, 8 k-points, further k-points of its own for the field's response): 80 s on 16 vCPUs (Intel Xeon).", "Our DFT code, RPA@r²SCAN dielectric matrix at one q-point with its ground state (68 atoms, 1 k-point, 4,486 empty bands, 100 eV screening cutoff): 9.8 min on 16 vCPUs (AMD EPYC).", "Our DFT code, DD-RSH-CAM single point (68 atoms, 4 k-points): 4.7 min on 32 vCPUs (AMD EPYC).", "Our DFT code, DD-RSH-CAM's screened stand-in single point with band energies (68 atoms, 4 k-points, bands at 3 k-points): 6.2 min on 32 vCPUs (Intel Xeon).", "Our DFT code, HSE06 single point with band energies (68 atoms, 4 k-points, bands at 3 k-points): 6.5 min on 32 vCPUs (AMD EPYC).", "Our DFT code, r²SCAN single point with band energies (68 atoms, 24 k-points, bands at 4 k-points): 24 s on 16 vCPUs (AMD EPYC).", "Our DFT code, r²SCAN DFPT Γ-point phonons, permittivity and Born charges with their ground state (68 atoms, 8 k-points, further k-points of its own for the field's response): 4.9 min on 16 vCPUs (AMD EPYC).", "pydefect, finite-size charge corrections, 30 runs: 2 to 4 s each on 4 vCPUs (AMD EPYC), summing to 77 s.", "Its runs, timed or not, include those on the perfect crystal, and the semilocal search for the defect's structures."]}}